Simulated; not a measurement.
{"formula": "Ba13Sn8Si6As22", "space_group": "I-42m", "property": "Bader charges", "method": {"name": "r²SCAN+rVV10, with Bader's analysis of the density", "program": "our DFT code", "known_error": "In our tests on over 100 crystals, our DFT code's and VASP's mean charges of an element differed by 0.01 e in the median, and by about 0.3 e at most, in perchlorates, where our DFT code's match a calculation with all the electrons."}, "notes": ["Sites are numbered by element in the order of the structure's list, and are given only where an element's atoms differ by 0.05 e or more.", "A Bader charge is not an oxidation state: in a salt it's usually smaller, and in an alloy it also counts how the atoms share the space.", "Our own script averages the atoms' charges, and gives any maximum of the density on a bond between two like atoms of a non-metal or metalloid to those atoms.", "The values leave out spin–orbit coupling."], "caution": "The crystal's structure or ground state is in some doubt; see the notes after the results.", "structure": {"cell": {"a": 14.488, "c": 13.624}, "sites": [["Ba", "2a", 0, 0, 0], ["Ba", "8i", 0.1675, 0.1675, 0.326], ["Ba", "16j", 0.1255, 0.367, 0.5844], ["Sn", "16j", 0.0497, 0.2279, 0.8334], ["Si", "4d", 0, 0.5, 0.25], ["Si", "8i", 0.0846, 0.0846, 0.5994], ["As", "4e", 0, 0, 0.2844], ["As", "8g", 0.1868, 0, 0.5], ["As", "8i", 0.1695, 0.1695, 0.9738], ["As", "8i", 0.1791, 0.1791, 0.6981], ["As", "16j", 0.0922, 0.3982, 0.3444]], "relaxed_in": "r²SCAN+rVV10", "starting_structure": "a measured one from the Crystallography Open Database"}, "values": {"mean_charges_e": {"Ba": 1.37, "Sn": 0.33, "Si": 1.21, "As": -1.26}, "charges_of_unlike_sites_e": {"Ba1": 1.46, "Ba2": 1.39, "Ba3": 1.34, "Si1": 1.02, "Si2": 1.31, "As1": -1.17, "As2": -1.35, "As3": -1.21, "As4": -1.2, "As5": -1.29}, "mean_basin_volumes_Å3": {"Ba": 28.6, "Sn": 30.9, "Si": 12.7, "As": 33.3}}, "ground_state": {"method": "r²SCAN+rVV10", "program": "our DFT code", "energy_above_hull_meV_per_atom": 0, "magnetic_order": "none"}, "notes_on_the_results": {"notes": ["The remaining notes are on the crystal's structure and ground state.", "At its size, the gap in r²SCAN+rVV10 is typically 20 to 40% too narrow, by our tests, and can be under half the real one."]}, "run_times": {"this_property": ["Our DFT code, r²SCAN+rVV10 single point with Bader charges (49 atoms, 3×3×3 k-mesh): 88 s on 16 vCPUs (AMD EPYC)."]}}